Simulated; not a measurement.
{"formula": "Th(SO4)(TeO3)", "space_group": "P2_1/c", "property": "refractive index and optical absorption", "method": {"name": "r²SCAN by independent particles, moved to HSE06's gap, without excitons, local fields, phonons or spin–orbit coupling", "program": "dft", "known_error": "In our tests on 54 crystals with direct gaps over 1.2 eV, it missed the refractive index measured below the gap by 3% on average, while Abbe numbers were about a quarter too high, and absorption near the edge was often only half the measured."}, "notes": ["If p, d or f levels of Te form a band edge, spin–orbit coupling mixes them, which can brighten a weak or forbidden transition, though not one that parity forbids, and can shrink the spread between polarisations.", "The remaining notes are on the crystal's structure and ground state.", "The gap in r²SCAN is typically 20 to 30% too narrow, by our tests."], "caution": "Some of these results are doubtful; see the notes after them.", "structure": {"cell": {"a": 7.058, "b": 9.672, "c": 8.831, "beta": 103.86}, "sites": [["Th", "4e", 0.2072, 0.0345, 0.3727], ["Te", "4e", 0.3463, 0.0937, 0.7811], ["S", "4e", 0.1123, 0.6849, 0.5176], ["O", "4e", 0.0445, 0.6006, 0.3768], ["O", "4e", 0.0534, 0.2329, 0.9202], ["O", "4e", 0.1089, 0.0531, 0.6348], ["O", "4e", 0.2303, 0.699, 0.9835], ["O", "4e", 0.2432, 0.5995, 0.6402], ["O", "4e", 0.3472, 0.2149, 0.2711], ["O", "4e", 0.4643, 0.0611, 0.6146]], "relaxed_in": "r²SCAN", "starting_structure": "a measured one from the Crystallography Open Database"}, "values": {"refractive_index_at_long_wavelengths": 1.84, "electronic_permittivity": 3.39, "refractive_index_at_589_nm": 1.87, "refractive_index_at_589_nm_by_polarisation": {"nearly perpendicular to the ab plane": 1.84, "along b": 1.88, "at 4° from a": 1.9}, "birefringence_at_long_wavelengths": 0.052, "birefringence_at_589_nm": 0.058, "abbe_number": 42, "onset_of_direct_absorption_at_1_per_μm_eV": 5.9, "onset_above_band_gap_eV": 0.06, "onset_of_direct_absorption_at_10_per_μm_eV": 6.04, "direct_absorption_at_589_nm_per_μm": 0, "efficiency_of_an_ideal_solar_cell_0.5_μm_thick_by_direct_absorption_percent": 0.0}, "ground_state": {"method": "r²SCAN", "program": "dft", "energy_above_hull_meV_per_atom": 0, "magnetic_order": "none"}, "notes_on_the_results": {"notes": ["Every transition is moved up by 1.05 eV, which makes the least direct gap 5.89 eV, as in HSE06. The band gap in HSE06 is 5.84 eV, and without phonons nothing is absorbed between the two.", "The transition across r²SCAN's least direct gap, at Γ, is weak: its Kane energy 2|p|²/m is 0.57 eV, as a mean over polarisations. The first transition at that point whose mean Kane energy is 1 eV or more lies 0.24 eV higher.", "Some polarisation reaches 1 per μm at 5.89 eV, and at 6.00 eV all of them do, a spread of 0.11 eV. The first polarisation lies at 8° from a and the last perpendicular to the ab plane, 80° apart.", "Up to 13 eV, the mean ε₂, smoothed by 0.1 eV, has peaks of 3.3 at 6.9 eV, 3.2 at 8.9 eV, 3.6 at 10.0 eV and 3.6 at 11.3 eV.", "Spin–orbit coupling, which is left out, narrows the least direct gap by 0.07 eV, and may move the onsets by as much.", "The onsets share the error of HSE06's gap. In our tests on crystals other than halides to which it gave 4 to 6 eV, HSE06 missed 14 measured band gaps by 0.4 eV on average, nearly always too narrow, and 28 edges of absorption by as much, either way.", "The remaining notes are on the crystal's structure and ground state.", "Another structure of this formula, a measured one (COD 4334439) in space group P2_1/c too but with its atoms arranged differently, lies 8 meV per atom above the crystal."]}, "run_times": {"this_property": ["HSE06 single point with band energies (40 atoms, 12 k-points, bands at 6 k-points): 64 s on 16 vCPUs (Intel Xeon).", "r²SCAN single point with independent-particle optics (40 atoms, 36 k-points, 323 bands, k·p interpolation between the k-points): 2.2 min on 16 vCPUs (Intel Xeon).", "r²SCAN single point with independent-particle optics (40 atoms, 36 k-points, 1 k-point for the optics, 125 empty bands): 15 s on 16 vCPUs (AMD EPYC).", "Together these used 57 vCPU-minutes."]}}